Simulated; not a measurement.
{"formula": "AgTe", "space_group": "Pnma", "property": "relaxed structure and ground state", "method": {"name": "LAK", "program": "VASP 6.6.1", "in_general": "The crystal is relaxed with density functional theory in VASP, a plane-wave PAW code, using LAK, a meta-GGA functional, with spin. DFT starts from a learned potential's guess (PET-MAD or PET-OMat) where that lies near the starting structure, and from the starting structure too where the guess goes far. A few collinear magnetic orders are tried wherever a moment survives, and the relaxation keeps the starting symmetry unless such an order lowers it. All this is at 0 K, for perfectly ordered crystals, without zero-point energy, spin–orbit coupling, a Hubbard U or long-range dispersion forces. VASP gives the energies, forces and stresses, and our own optimiser moves the atoms and the cell, with the stress corrected for the finite cutoff.", "caveats": ["Spin–orbit coupling, which is left out, may narrow this gap. In our tests on 257 tellurides, pooled over methods from PBE and r²SCAN to hybrids and G₀W₀, it took 0.2 eV off the gap in the median, and up to 0.6."]}, "structure": {"cell": {"a": 21.25, "b": 9.079, "c": 5.028}, "sites": [["Ag", "4c", 0.0505, 0.25, 0.209], ["Ag", "4c", 0.3277, 0.25, 0.2377], ["Ag", "8d", 0.0715, -0.0112, 0.5973], ["Te", "4c", 0.2302, 0.25, 0.8428], ["Te", "4c", 0.4808, 0.25, 0.8066], ["Te", "8d", 0.1522, 0.0211, 0.0477]], "relaxed_in": "LAK", "starting_structure": "a measured one from the Crystallography Open Database", "before_relaxation": {"space_group": "Pnma", "cell": {"a": 20.1, "b": 8.882, "c": 4.614}, "sites": [["Ag", "4c", 0.0513, 0.25, 0.1669], ["Ag", "4c", 0.3442, 0.25, 0.2433], ["Ag", "8d", 0.0656, 0.0201, 0.6499], ["Te", "4c", 0.2368, 0.25, 0.851], ["Te", "4c", 0.4664, 0.25, 0.8417], ["Te", "8d", 0.1578, 0.0228, 0.0999]]}}, "values": {"volume_Å3_per_atom": 30.31, "density_g_per_cm3": 6.45, "formation_energy_eV_per_atom": -0.108, "band_gap_eV": 0.73, "least_direct_gap_eV": 0.73, "magnetic_order": "none"}, "measured": ["Measured at an unlisted temperature: a = 20.100 Å, b = 8.882 Å and c = 4.614 Å (Bindi et al., American Mineralogist 89, 1043, 2004; COD 9003495). The relaxed volume is 17.8% larger. In the measured cell, the relaxed fractional coordinates put the farthest atom 0.39 Å from its measured place. One Ag atom's 6 nearest Ag in the measured crystal lie at a mean of 3.22 Å, and in the relaxed one the same atoms lie at a mean of 3.51 Å. Either the calculation or the measurement may be at fault, since published coordinates are often much less sure than the cell."], "notes_on_the_results": {"notes": ["Relaxed AgTe: space group Pnma, 32 atoms in the primitive cell, 30.31 Å³ per atom, 6.45 g/cm³", "Neighbours: Ag1 has 4 Te (1 at 2.85, 1 at 2.99 and 2 at 3.11 Å) and 4 Ag (2 at 3.10 and 2 at 3.52 Å). Ag2 has 4 Te (1 at 2.87, 2 at 2.94 and 1 at 3.68 Å) and 2 Ag at 3.13 Å [AgTe₄, all to one side, with angles of 69, 100, 113 and 118°; 1 more Te at 3.91 Å]. Ag3 has 4 Te at 2.84 to 3.27 Å and 4 Ag at 3.10 to 3.52 Å. Te1 has 2 Te at 2.85 Å and 2 Ag at 2.87 and 3.68 Å. Te2 has 6 Ag at 2.84 to 3.09 Å. Te3 has 1 Te at 2.85 Å and 4 Ag at 2.86 to 3.27 Å.", "DFT ends in this structure from a learned potential's guess, which lay near the starting structure.", "Formation energy: −0.108 eV per atom, from fcc Ag (space group Fm-3m) and trigonal Te (space group P3_121).", "Magnetism: no moments survive from a start with parallel spins.", "Band gap (LAK): 0.73 eV, direct, at Γ. Spin–orbit coupling, which is left out, may narrow this gap. In our tests on 257 tellurides, pooled over methods from PBE and r²SCAN to hybrids and G₀W₀, it took 0.2 eV off the gap in the median, and up to 0.6."]}, "run_times": {"this_calculation": ["The learned potential PET-MAD, first guess at the structure, which DFT may not use (32 atoms): 17 s on 4 vCPUs (Intel Xeon).", "VASP, LAK single point, 3 runs (32 atoms): from 10 min (8 k-points, spin-polarised, light settings) to 25 min (48 k-points) on 16 vCPUs (AMD EPYC), summing to 47 min.", "The learned potential PET-OMat, finite-difference Hessian to precondition DFT's relaxation, 2 runs (32 atoms): 9 to 10 s each on 4 vCPUs (Intel Xeon).", "VASP, LAK relaxation, 2 runs (32 atoms, 12 k-points): 78 min (11 steps) and 2.9 h (26 steps) on 16 vCPUs (AMD EPYC).", "VASP, LAK single point with band energies (32 atoms, 24 k-points, bands at 64 k-points): 80 min on 16 vCPUs (AMD EPYC).", "Together these used 101 vCPU-hours."]}}